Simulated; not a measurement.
{"material": "amorphous SiO₂/largely crystalline HfO₂ with an oxide layer of 75% Pm and 25% Mg", "family": "dipole layers between amorphous silica and largely crystalline hafnia", "design": {"dopant": "Pm", "codopant": "Mg", "share": 25}, "added_cations_1e14_per_cm2": {"Mg": 1.81, "Pm": 5.44}, "method": "Learned potentials made this structure. NEP89 quenched the two films, and PET-MAD relaxed them, and then, with every mass set to 25 u, melted the middle of the stack at 5000 K, held it at 3200 K for 4.5 ps, cooled it to 1400 K in 9 ps and then to 100 K, and relaxed it. r²SCAN in our DFT code at 500 eV (PAW, Γ point, dipole correction) then relaxed it for up to 12 steps, towards 0.12 eV/Å. Atoms tagged 0 stayed where the potentials put them, and those tagged 2 moved as one body. The undoped stacks' and crystalline oxides' values were calculated beforehand in our DFT code, with the same PAW files. A threshold shift is the vacuum step of a blank, which is the same stack with a layer of HfO₂, less this stack's. The learned potential is poor for open 4f shells, so it melted La in place of Pm, and only the DFT relaxation tells the two apart. There Pm is trivalent, with its 4f electrons held in the core, so their levels are left out of the gap.", "check_against_measurements": "This method missed its check: for six elements, differences between mean shifts were 0.32 V off, where 0.25 was allowed and predicting no change gives 0.44. That supports a large change's direction, and not its size. The other quantities are unchecked. No measured shift was compared for Pm.", "limits": "There is no silicon channel, gate metal or fixed charge, and the layer was put at the interface by hand. The potentials have no explicit long-range electrostatics. PET-MAD's energies favour large dipoles more than r²SCAN's do, so it probably exaggerates differences between layers. The slab's free faces can set its gap. The melt's height is fixed by an assumed volume for each oxide, which the added thickness mostly repeats.", "note": "This is one small glass. Its step scatters from glass to glass by 0.6 to 1.2 V, depending on the layer, so only the mean of many is a prediction. A state's shares are as our DFT code divides it among the atoms, and another division would give other shares.", "caution": "Some of these results are doubtful; see the notes after them.", "zero_of_the_shifts": "The blank only adds HfO₂ to HfO₂, which should shift nothing, yet its vacuum step lies 0.26 ± 0.05 V from that of the stack with no layer, for an unknown cause. So the zero of these shifts is unsure by about that much, and those from the blank were mostly more negative than the measured ones.", "threshold_shift_of_all_cells_V": {"mean": -0.619, "standard_error": 0.078, "cells": 128, "mean_from_the_stack_with_no_layer": -0.355}, "r2SCAN": {"vacuum_step_hafnia_less_silica_eV": -1.14, "slab_gap_eV": 4.127, "highest_filled_state_shares": {"O": 0.95, "Si": 0.0, "Hf": 0.04, "Pm": 0.0, "Mg": 0.0}, "lowest_empty_state_shares": {"O": 0.46, "Si": 0.01, "Hf": 0.48, "Pm": 0.05, "Mg": 0.01}, "threshold_shift_V": -0.756, "largest_force_left_eV_per_angstrom": 0.09, "dopants": {"Mg": {"effective_coordination_number": 4.16, "oxygen_bond_angstrom": 2.064, "share_of_its_oxygens_on_Si": 0.56, "share_of_its_oxygens_on_Hf": 0.22}, "Pm": {"effective_coordination_number": 5.96, "oxygen_bond_angstrom": 2.395, "share_of_its_oxygens_on_Si": 0.41, "share_of_its_oxygens_on_Hf": 0.55}}, "Si_O_Si_bridges": 42, "oxygens_on_one_Si": 12, "O_O_bonds": 0}, "structure_from_the_learned_potentials": {"cell_angstrom": [10.5, 10.5, 29.0], "elements": "O O O O Si Si O Si Si Si Si O O Si O O O O Si O O O Si O O O Si Si O Si Si Si Si O O O O Si O O O Si O Si O O O O Si O O O O O O Si Si O Si O O O O O Si O O O O Si O O Hf O O O O O O O O O O O O O O Hf O Hf O Hf O O Hf O O O O O Hf Hf O Hf O O O O O Hf O Hf Hf Hf O Hf O Hf O Hf O O O O O O Hf Hf Hf O Hf O O O Hf Hf Hf O O O O Hf Hf O O Pm Pm O Pm O O Pm O O Pm O O O Mg O Pm O Mg", "tags": "1110011010111111010010010010010001010111011110111000001101001110101001011121111211222112221122121211212122222221122212121212111222121121211211121111111111111111111", "positions_angstrom": [[2.039, 3.504, 10.8], [9.201, 6.54, 11.823], [1.531, 5.043, 15.666], [1.158, 9.436, 7.217], [10.282, 9.322, 8.024], [7.594, 6.488, 11.992], [2.554, 8.866, 11.602], [3.871, 9.848, 6.532], [8.01, 1.525, 13.983], [7.702, 5.45, 6.483], [3.804, 0.215, 9.427], [4.448, 7.093, 10.953], [1.068, 5.889, 10.84], [1.202, 6.511, 14.922], [5.114, 8.26, 16.564], [2.604, 0.66, 13.085], [6.388, 6.367, 6.284], [0.494, 0.031, 12.002], [8.786, 3.986, 8.876], [4.925, 8.612, 6.362], [10.337, 4.298, 9.212], [4.45, 1.598, 8.853], [5.206, 7.167, 7.045], [8.59, 9.882, 11.342], [5.641, 7.363, 8.61], [8.546, 9.056, 5.444], [0.601, 3.652, 15.465], [4.771, 2.083, 7.34], [7.656, 3.997, 5.749], [1.316, 4.569, 9.863], [1.164, 9.407, 5.606], [3.706, 4.853, 7.94], [9.131, 0.048, 5.847], [4.787, 5.012, 9.212], [3.899, 6.18, 7.004], [8.097, 3.645, 10.303], [9.299, 10.493, 7.476], [9.09, 2.956, 11.393], [4.764, 8.887, 12.961], [5.228, 2.155, 19.385], [9.624, 7.906, 7.563], [9.912, 0.1, 10.786], [10.069, 4.084, 12.045], [8.25, 9.347, 12.839], [4.713, 9.806, 10.469], [0.422, 7.996, 5.198], [2.522, 0.624, 10.342], [6.87, 6.248, 10.573], [5.434, 6.371, 9.851], [3.931, 3.467, 7.108], [6.352, 2.299, 7.208], [4.395, 0.877, 6.297], [0.125, 0.099, 5.14], [2.744, 9.601, 5.347], [9.585, 4.255, 15.372], [2.095, 10.421, 11.752], [9.46, 7.758, 5.928], [0.891, 6.014, 13.374], [7.792, 2.586, 6.554], [8.871, 6.288, 5.707], [7.006, 5.523, 13.093], [9.74, 1.697, 10.567], [7.315, 8.028, 12.578], [8.246, 1.367, 5.564], [4.167, 8.606, 11.504], [8.867, 2.793, 7.765], [6.905, 2.356, 14.816], [2.251, 5.004, 8.639], [7.91, 5.144, 8.089], [0.015, 5.663, 12.04], [3.472, 9.816, 8.12], [10.475, 9.684, 9.581], [1.839, 2.667, 18.454], [6.338, 3.468, 17.511], [1.392, 9.425, 23.857], [9.452, 9.093, 13.835], [2.506, 7.367, 15.216], [4.564, 5.246, 14.704], [6.518, 0.679, 17.364], [6.635, 5.927, 23.86], [2.879, 9.291, 20.276], [2.977, 6.286, 20.315], [1.707, 7.675, 22.04], [9.45, 9.43, 23.807], [9.446, 5.934, 23.815], [8.02, 2.89, 20.028], [10.399, 2.113, 19.227], [5.487, 0.677, 23.428], [4.237, 4.184, 21.847], [8.079, 5.93, 22.338], [8.944, 7.727, 17.565], [1.613, 7.599, 19.715], [4.237, 0.677, 21.842], [6.962, 4.179, 22.044], [4.935, 1.947, 17.194], [6.962, 0.678, 22.044], [10.47, 6.446, 19.586], [4.193, 5.937, 23.805], [6.727, 7.698, 19.0], [1.193, 4.377, 19.017], [5.491, 4.179, 23.432], [4.684, 7.492, 19.66], [6.961, 7.679, 22.046], [6.29, 3.87, 19.47], [1.71, 0.677, 22.04], [9.489, 0.679, 21.854], [9.449, 2.428, 23.809], [6.636, 9.429, 23.86], [1.707, 4.181, 22.034], [2.825, 9.426, 22.324], [4.194, 9.43, 23.797], [9.696, 0.243, 19.609], [4.017, 0.539, 19.802], [0.244, 0.677, 23.435], [9.488, 4.181, 21.855], [5.486, 7.678, 23.432], [9.132, 10.467, 17.655], [0.245, 4.178, 23.436], [3.0, 7.606, 18.212], [0.242, 7.676, 23.438], [0.268, 9.146, 19.507], [1.391, 5.924, 23.858], [8.2, 9.515, 20.22], [1.392, 2.431, 23.851], [9.294, 1.165, 14.875], [2.682, 2.12, 20.218], [6.634, 9.157, 17.523], [2.827, 5.928, 22.327], [8.077, 9.429, 22.336], [4.194, 2.429, 23.796], [9.82, 4.339, 19.731], [6.636, 2.428, 23.856], [5.071, 9.498, 19.005], [5.217, 5.592, 19.089], [8.079, 2.428, 22.334], [8.859, 5.86, 16.493], [2.826, 2.43, 22.322], [3.442, 3.398, 17.319], [7.095, 5.879, 15.88], [9.489, 7.676, 21.854], [8.115, 5.737, 20.251], [8.719, 7.589, 19.6], [9.55, 9.161, 15.931], [4.236, 7.677, 21.844], [4.801, 3.007, 12.947], [8.49, 2.253, 17.046], [5.855, 7.34, 14.541], [8.267, 2.354, 12.621], [2.877, 4.0, 12.86], [3.194, 0.872, 17.984], [7.326, 0.103, 13.427], [3.882, 5.571, 16.864], [8.89, 4.539, 17.974], [4.292, 0.855, 15.618], [2.987, 9.444, 16.489], [1.198, 2.87, 14.18], [7.531, 8.957, 15.693], [0.64, 2.634, 16.71], [6.079, 4.098, 14.052], [10.321, 7.131, 15.538], [4.944, 0.827, 13.504], [0.88, 9.997, 15.679], [0.793, 0.882, 14.243]]}, "structure_after_r2SCAN": {"cell_angstrom": [10.5, 10.5, 29.0], "elements": "O O O O Si Si O Si Si Si Si O O Si O O O O Si O O O Si O O O Si Si O Si Si Si Si O O O O Si O O O Si O Si O O O O Si O O O O O O Si Si O Si O O O O O Si O O O O Si O O Hf O O O O O O O O O O O O O O Hf O Hf O Hf O O Hf O O O O O Hf Hf O Hf O O O O O Hf O Hf Hf Hf O Hf O Hf O Hf O O O O O O Hf Hf Hf O Hf O O O Hf Hf Hf O O O O Hf Hf O O Pm Pm O Pm O O Pm O O Pm O O O Mg O Pm O Mg", "tags": "1110011010111111010010010010010001010111011110111000001101001110101001011121111211222112221122121211212122222221122212121212111222121121211211121111111111111111111", "positions_angstrom": [[2.047, 3.553, 10.839], [8.971, 6.12, 12.088], [1.098, 4.535, 15.776], [1.158, 9.436, 7.217], [10.282, 9.322, 8.024], [7.366, 6.209, 12.055], [2.427, 8.824, 11.519], [3.871, 9.848, 6.532], [7.743, 1.298, 13.92], [7.702, 5.45, 6.483], [3.748, 0.231, 9.426], [4.364, 7.074, 10.855], [0.806, 5.813, 10.865], [0.813, 5.997, 15.009], [4.659, 7.587, 16.429], [2.581, 0.681, 12.912], [6.388, 6.367, 6.284], [0.387, -0.111, 12.034], [8.786, 3.986, 8.876], [4.925, 8.612, 6.362], [10.348, 4.23, 9.176], [4.45, 1.598, 8.853], [5.206, 7.167, 7.045], [8.522, 9.475, 11.389], [5.641, 7.363, 8.61], [8.546, 9.056, 5.444], [0.156, 3.155, 15.457], [4.771, 2.083, 7.34], [7.656, 3.997, 5.749], [1.297, 4.575, 9.876], [1.164, 9.407, 5.606], [3.706, 4.853, 7.94], [9.131, 0.048, 5.847], [4.803, 4.98, 9.172], [3.899, 6.18, 7.004], [8.058, 3.564, 10.267], [9.299, 10.493, 7.476], [8.89, 2.726, 11.387], [4.567, 8.663, 12.971], [4.665, 1.514, 19.342], [9.624, 7.906, 7.563], [9.757, -0.162, 10.849], [10.016, 3.726, 11.993], [8.013, 9.058, 12.877], [4.602, 9.822, 10.529], [0.422, 7.996, 5.198], [2.372, 0.586, 10.229], [6.822, 6.154, 10.546], [5.403, 6.344, 9.822], [3.931, 3.467, 7.108], [6.352, 2.299, 7.208], [4.395, 0.877, 6.297], [0.125, 0.099, 5.14], [2.744, 9.601, 5.347], [9.196, 3.833, 15.221], [1.986, 10.389, 11.66], [9.46, 7.758, 5.928], [0.723, 5.546, 13.437], [7.792, 2.586, 6.554], [8.871, 6.288, 5.707], [6.531, 5.254, 12.993], [9.422, 1.4, 10.607], [7.087, 7.731, 12.679], [8.246, 1.367, 5.564], [4.034, 8.544, 11.461], [8.867, 2.793, 7.765], [6.605, 1.954, 14.858], [2.251, 5.004, 8.639], [7.91, 5.144, 8.089], [-0.142, 5.328, 12.077], [3.472, 9.816, 8.12], [10.411, 9.557, 9.605], [1.301, 2.11, 18.383], [5.811, 2.852, 17.473], [0.779, 8.747, 23.777], [9.2, 8.855, 13.912], [2.082, 6.872, 15.364], [4.077, 4.863, 14.607], [6.048, 0.094, 17.286], [6.021, 5.249, 23.78], [2.362, 8.592, 20.194], [2.361, 5.63, 20.236], [1.093, 6.997, 21.96], [8.836, 8.752, 23.727], [8.833, 5.256, 23.734], [7.427, 2.241, 19.933], [9.816, 1.503, 19.165], [4.874, -0.0, 23.348], [3.624, 3.507, 21.767], [7.466, 5.253, 22.258], [8.271, 7.13, 17.522], [0.999, 6.909, 19.607], [3.623, -0.0, 21.762], [6.349, 3.502, 21.964], [4.392, 1.362, 17.204], [6.348, 0.001, 21.964], [9.815, 5.812, 19.462], [3.579, 5.259, 23.725], [6.077, 7.129, 18.964], [0.62, 3.756, 19.062], [4.878, 3.501, 23.352], [4.049, 6.881, 19.561], [6.348, 7.001, 21.966], [5.72, 3.283, 19.407], [1.097, -0.0, 21.96], [8.876, 0.001, 21.774], [8.835, 1.751, 23.729], [6.022, 8.751, 23.78], [1.094, 3.503, 21.954], [2.211, 8.749, 22.244], [3.58, 8.752, 23.717], [9.16, -0.389, 19.551], [3.403, -0.094, 19.719], [-0.369, -0.001, 23.355], [8.875, 3.503, 21.775], [4.873, 7.0, 23.352], [8.628, 9.903, 17.584], [-0.368, 3.5, 23.356], [2.437, 6.947, 18.122], [-0.371, 6.998, 23.358], [-0.222, 8.556, 19.429], [0.778, 5.246, 23.778], [7.651, 8.866, 20.131], [0.778, 1.753, 23.771], [8.973, 0.9, 14.854], [2.09, 1.462, 20.157], [6.129, 8.559, 17.419], [2.214, 5.251, 22.247], [7.464, 8.751, 22.256], [3.581, 1.752, 23.716], [9.219, 3.645, 19.637], [6.022, 1.751, 23.776], [4.399, 8.912, 18.716], [4.601, 4.994, 18.954], [7.466, 1.751, 22.254], [8.343, 5.267, 16.406], [2.213, 1.752, 22.242], [2.934, 2.858, 17.28], [6.629, 5.231, 15.652], [8.876, 6.998, 21.774], [7.435, 5.042, 20.151], [8.049, 6.915, 19.546], [9.142, 8.6, 15.97], [3.623, 6.999, 21.764], [4.648, 2.569, 13.091], [7.933, 1.631, 16.993], [5.439, 6.912, 14.409], [7.993, 2.242, 12.633], [2.635, 3.328, 12.99], [2.581, 0.301, 17.922], [7.096, -0.123, 13.308], [3.385, 5.064, 16.742], [8.352, 3.886, 17.836], [3.839, 0.199, 15.639], [2.606, 8.844, 16.56], [0.88, 2.354, 14.261], [7.093, 8.405, 15.579], [0.056, 2.155, 16.715], [5.781, 3.811, 14.161], [9.887, 6.595, 15.572], [4.766, 0.45, 13.667], [0.488, 9.449, 15.796], [0.363, 0.378, 14.362]]}, "notes_on_the_results": {"known_limit": "Where our DFT code holds a lanthanide's 4f shell in the core, it uses pslibrary's PAW files with an added f projector. That projector was set by agreement with VASP, so a repeat in VASP isn't wholly independent. "}, "run_times": ["melt and quench of 2 cells with the learned potential PET-MAD, 64 runs (163 atoms): 2,687 to 6,973 s each on 4 vCPUs (AMD EPYC, Intel Xeon).", "r²SCAN relaxation in our DFT code, 128 runs (163 atoms): 160 to 1,145 s each on 16 vCPUs (AMD EPYC, Intel Xeon).", "HSE06 single point in our DFT code, 4 runs (163 atoms): 549 to 961 s each on 16 vCPUs (AMD EPYC, Intel Xeon)."]}